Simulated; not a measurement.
{"step": "RuOF4* → RuOF3* + F*", "covered_by": "CH3*, 6 in the cell, or 5.9 a nm²", "face": "Ru(0001)", "about": "Part of a network of reactions for the thermal atomic layer deposition of Ru on itself. The slab was cut from the crystal at rev-vdW-DF2's lattice (a = 2.711, c = 4.276 Å), and is 6.4 Å thick, with its lowest 50% of atoms held. In rev-vdW-DF2's tests of this slab with Cl, CO and an adatom, a finer k-mesh than the energies' moved an energy of adsorption by up to 0.01 eV (0.5%), a wider cell (where the site was the same) by 0.01 eV (0.6%), and more held layers by 0.07 eV (3.3%), where the percentages are of those energies' mean size.", "method": "Plane-wave PAW DFT in our DFT code. rev-vdW-DF2 made the structures and vibrations, from starts that learned potentials proposed, and r²SCAN+rVV10, optB88-vdW and RPBE are single points on those structures. optB88-vdW is close kin to rev-vdW-DF2, so their agreement shows little. RPBE has no dispersion, so it binds large fragments too weakly, to the slab and to each other. A star marks what is adsorbed. Energies are electronic, with no zero-point energy unless they say so. PET-MAD ran with D3 dispersion. The slab is Ru64, with its lowest 32 atoms held, in a cell of 1.02 nm² by 22.5 Å, with a dipole correction. Its k-mesh is 2×2 shifted for structures and 3×3 shifted for energies, which are extrapolated from a Gaussian smearing of 0.2 eV. Each energy had a search for lower electronic states. rev-vdW-DF2's also tested for a magnet, and the other methods have spin only where it found one. In a bond or a structure the slab's atoms are marked (s) and the layer's (l), and z is from the slab's highest atom under the layer alone. Atoms count as bonded within 1.22 times the sum of their covalent radii plus 0.1 Å, and hollows of different stacking aren't told apart. Wavenumbers are with the slab held still, so by the reduced mass the stretch of a bond to one of its atoms is too low, by up to about half where that atom is much the lighter. The layer is held still too, so the stretch of a heavy atom's bond to one of its light atoms can be several times too low. The layer's copies are spectators, and whatever the equation names is added to them. Every structure has that same count, which stay whole on the slab but are arranged anew, and its energy is taken against the layer alone, as its own search arranged it, which needn't be the lowest way. What is added can squeeze the spectators into the rest of a small cell, which can cost more than on a wide face at this coverage. Only a metal atom that is added, bare or in a complex, may bond to spectators, and not if one of its ligands is their like. Any other bond to one counts as another species, and so as another step. Whether such a layer would form, or last at a process's temperature, isn't tested here. Each reactant and product is at its lowest found, in a cell of its own with the whole layer. But RuOF4* was sought by landing the free molecule, so a lower form may lie behind a barrier. A path may pass through such a form, and the values still count from the given one.", "the_layer_alone_in_rev-vdW-DF2": {"copies_by_their_bonds": {"C to 3 Ru": 4, "C to 2 Ru": 2}}, "search": "The learned potential PET-MAD began 18 scans and 40 guesses with the bonds half made, tried tops in 64 further arrangements of the spectators, and refined the lowest. DFT tried 3 of its lowest paths, and a lower one may exist. Moves between sites, of the spectators too, are taken to be faster than the step.", "known_errors": ["Against 15 barriers of small molecules on Ru, Rh, Ir and NiAl, derived from measurements (three are those of functionals that match molecular beams, one of them RPBE), the mean absolute error was 0.41 eV (46% of the mean size) in rev-vdW-DF2, 0.50 (55%) in r²SCAN+rVV10, 0.35 (39%) in optB88-vdW and 0.16 (18%) in RPBE. On average rev-vdW-DF2 put the 7 from the gas 0.56 eV (77%) too low, the 5 splittings on the surface 0.29 eV (31%) too low and the 3 recombinations 0.28 eV (22%) too high. In rev-vdW-DF2, 29 differences between them of over 0.2 eV (0.87 on average) were 58% off, and 86% had the right sign. So rev-vdW-DF2 missed our pass mark (0.2 eV and 25%, with differences under 50% off and 85% right in sign). RPBE met it. Trends between faces are barely tested. No measured case had a halogen, a precursor or a large ligand, or was on Mo or a silicide.", "In all 26 whole reactions that were checked against tabulated enthalpies (of metal halides, carbonyls and RuO₄), all four methods put the way from the gaseous precursor to the film too far uphill, by a mean 1.6 to 1.9 eV a molecule (47% to 57% of the mean size). Their spread doesn't show this error, and how it's shared among the steps is unknown.", "That check is of clean faces. Among spectators only two values were checked, water's binding among O on Ru and CO's barrier to burning among O on Rh (with 0.44 of a layer, against the measured 0.5), and the mean absolute error was 0.18 eV (20% of the mean size) in rev-vdW-DF2, 0.33 (37%) in r²SCAN+rVV10, 0.18 (21%) in optB88-vdW and 0.27 (30%) in RPBE. These are too few for a pass.", "A lower arrangement may exist. A fragment that is no step's reactant has seldom had such a start.", "Of 161 random states and tops on covered faces, a search twice as long from another seed found one lower by over 0.1 eV for 29 (18%), by 1.12 eV at most, and only a higher one for 25. It found one for 1 of the 2 that had none.", "In 14 random cases with no spin in the narrower cells, VASP's r²SCAN+rVV10 gave the saddles' heights over their two ends within 0.008 eV of this program's on average (1.0% of their mean size), and 0.04 eV at worst."], "outcome": "The top is a saddle that was converged on DFT's forces, with a negative curvature along its mode. DFT relaxations from its two sides gave the structures before and after it. Those could stop at 0.05 eV/Å, so either may be a shelf and no true minimum.", "top_above_the_reactants_eV": {"covered": {"rev-vdW-DF2": 0.39, "r²SCAN+rVV10": 0.45, "optB88-vdW": 0.38, "RPBE": 0.4, "range": "0.07 eV, 17% of their mean size (0.07 eV without RPBE)"}, "clean": {"rev-vdW-DF2": 0.25, "r²SCAN+rVV10": 0.31, "optB88-vdW": 0.24, "RPBE": 0.14}}, "top_above_the_free_molecule_eV": {"covered": {"rev-vdW-DF2": -3.95, "r²SCAN+rVV10": -4.57, "optB88-vdW": -4.28, "RPBE": -1.91, "range": "2.66 eV, 72% of their mean size (0.62 eV without RPBE)", "signs": "agree"}, "clean": {"rev-vdW-DF2": -4.36, "r²SCAN+rVV10": -5.1, "optB88-vdW": -4.45, "RPBE": -2.84}}, "rise_of_the_top_from_the_clean_face_eV": {"rev-vdW-DF2": 0.42, "r²SCAN+rVV10": 0.53, "optB88-vdW": 0.17, "RPBE": 0.93, "range": "0.76 eV, 148% of their mean size (0.36 eV without RPBE)", "signs": "agree"}, "rates": {"about": "By transition-state theory, at kT/h over the highest in free energy of the top and the two sides, with no tunnelling, diffusion or count of equivalent paths. Where two fragments meet, a constant is per site, and is to be multiplied by both coverages. The adsorbate's atoms vibrate harmonically on a rigid slab, with imaginary modes and those under 50 cm⁻¹ raised to that, which understates the entropy of what is loosely bound. They leave out the layer's own vibrations and the entropy of its arrangements. The products apart have no energy here, so no rise to them is counted.", "°C": [200, 300, 400], "forward": {"rev-vdW-DF2_zero_point_change_to_the_top_eV": -0.03, "rev-vdW-DF2_prefactor_over_the_top_at_300_°C_per_s": "1.2e+13", "log10_rate_constant_per_s": {"rev-vdW-DF2": [9.1, 9.9, 10.4], "r²SCAN+rVV10": [8.6, 9.4, 10.0], "optB88-vdW": [9.3, 10.0, 10.5], "RPBE": [9.0, 9.7, 10.3], "range": [0.7, 0.6, 0.5], "range_without_RPBE": [0.7, 0.6, 0.5]}}, "from_the_gas": {"about": "Of an ideal gas that is trapped at every collision, and then either leaves or takes this step, on 15 sites a nm². It assumes a free way to where the path begins, which may be a ready hole in the layer, so the real chance may be orders of magnitude lower.", "collisions_per_site_and_s_at_10_Pa": [5800.0, 5300.0, 4900.0], "log10_chance_per_collision_if_the_way_in_is_free": {"rev-vdW-DF2": [0.0, 0.0, 0.0], "r²SCAN+rVV10": [0.0, 0.0, 0.0], "optB88-vdW": [0.0, 0.0, 0.0], "RPBE": [0.0, 0.0, 0.0], "range": [0.0, 0.0, 0.0], "range_without_RPBE": [0.0, 0.0, 0.0]}}}, "in_rev-vdW-DF2": {"apart": {"RuOF4*": "Ru to 3 Ru; F to 1 Ru (×3); O to 2 Ru"}, "along_the_path": {"before": {"eV_against_the_top_on_the_structures_mesh": -0.36, "parting_Ru1–F2_Å": 2.05, "bonded": "Ru to 3 Ru; F to 1 Ru (×3); O to 2 Ru"}, "top": {"eV_against_the_top_on_the_structures_mesh": 0.0, "parting_Ru1–F2_Å": 2.89, "bonded": "Ru to 3 Ru; F to 3 Ru; F to 1 Ru (×2); O to 1 Ru"}, "after": {"eV_against_the_top_on_the_structures_mesh": 0.0, "parting_Ru1–F2_Å": 2.98, "bonded": "Ru to 3 Ru; F to 3 Ru; F to 1 Ru (×2); O to 2 Ru"}}, "at_the_top": {"bonds_to_the_slab_Å": {"Ru1–Ru(s)": [2.59, 2.6, 2.75], "F2–Ru(s)": [2.25, 2.27, 2.31], "F3–Ru(s)": [2.19], "F5–Ru(s)": [2.15], "O6–Ru(s)": [1.95]}, "own_bonds_Å": {"Ru1–F3": 2.06, "Ru1–F4": 1.89, "Ru1–F5": 2.02, "Ru1–O6": 1.9}, "bader_charge_e": -2.03, "bader_charges_e": {"Ru1": 1.27, "F2": -0.66, "F3": -0.63, "F4": -0.57, "F5": -0.62, "O6": -0.82}, "work_function_eV": {"the_layer_alone": 3.84, "with_it": 5.37}, "wavenumbers_cm-1": "54 73 92 139 168 174 180 189 239 258 276 300 304 392 461 463 557 608", "to_the_nearest_spectators_Å": ["F2–H(l) 2.28", "F2–H(l) 2.29", "F2–H(l) 2.29"], "structure_Å": "Ru1 0.00 0.00 2.07; F2 1.68 2.31 1.59; F3 -1.79 1.02 2.05; F4 0.39 0.96 3.65; F5 1.80 -0.91 2.18; O6 -0.76 -1.70 1.68; Ru(s) -1.16 -0.92 -0.06; Ru(s) 1.63 -0.87 0.03; Ru(s) 0.26 1.50 -0.04; Ru(s) 1.61 3.88 -0.04; Ru(s) 3.05 1.48 -0.01; Ru(s) -2.41 1.46 0.00; H(l) 3.48 3.34 2.53; H(l) 1.59 4.49 2.26; H(l) 3.46 1.08 2.34"}}, "doubts": ["The barrier to getting through the layer from the gas has no estimate here, and may be what limits this step.", "Some of these results are doubtful; see the notes after them."], "notes_on_the_results": {"doubts": ["On a rigid slab the saddle has no imaginary mode, so its lowest one is left out of the rates."]}, "run_times": ["a search for a fragment's layers with the learned potential PET-MAD (120 atoms): 2,572 s on 16 vCPUs (AMD EPYC).", "anneals by molecular dynamics, and relaxations with a learned potential, and not DFT (88 atoms): 100 s on one shared H100.", "relaxations with a learned potential, and not DFT (88 atoms): 2 s on one shared H100.", "rev-vdW-DF2 relaxation of a slab in our DFT code, 4 runs (88 atoms): 51 to 123 s each on 16 vCPUs (AMD EPYC).", "rev-vdW-DF2 single point on a slab in our DFT code, with a search for lower electronic states, 3 runs (88 to 94 atoms): 33 to 398 s each on 16 vCPUs (AMD EPYC).", "a search for a fragment's poses with the learned potential PET-MAD (70 atoms): 624 s on 16 vCPUs (AMD EPYC).", "a search for a step's saddles with the learned potential PET-MAD, 2 runs (70 to 94 atoms): 890 to 1,032 s each on 16 vCPUs (AMD EPYC).", "a search for a fragment's poses among spectators with the learned potential PET-MAD (94 atoms): 1,304 s on 16 vCPUs (Intel Xeon).", "rev-vdW-DF2 search for a saddle and its ends in our DFT code, with the learned potential PET-MAD choosing the steps (94 atoms): 1,149 s on 16 vCPUs (Intel Xeon).", "r²SCAN+rVV10 single point on a slab in our DFT code, with a search for lower electronic states, 2 runs (88 to 94 atoms): 124 to 137 s each on 16 vCPUs (AMD EPYC).", "optB88-vdW single point on a slab in our DFT code, with a search for lower electronic states, 2 runs (88 to 94 atoms): 43 to 49 s each on 16 vCPUs (AMD EPYC).", "RPBE single point on a slab in our DFT code, with a search for lower electronic states, 2 runs (88 to 94 atoms): 40 to 45 s each on 16 vCPUs (AMD EPYC).", "rev-vdW-DF2 force constants of an adsorbate by finite differences in our DFT code (94 atoms): 415 s on 16 vCPUs (AMD EPYC)."]}